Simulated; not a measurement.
{"formula": "Ag2FeF5", "space_group": "Immm", "property": "effective masses", "method": {"name": "r²SCAN+U without spin–orbit coupling or phonons, as the bare bands' conductivity masses, averaged over each edge's carriers at 300 K", "program": "The DFT code and BoltzTraP2 26.3.1"}, "notes": ["A carrier's mass is the harmonic mean over directions.", "The distance to the next band is the least at one k-point, among the states within 0.1 eV of the edge.", "The masses are averaged over magnetic domains.", "The moments are held in their order, which a real crystal may have lost at 300 K. Another order, even of nearly the same energy, can halve or double a heavy mass.", "These masses can depend strongly on the U, and with the same U two codes differed by a quarter in one of our tests. Real carriers in such a crystal may hop as small polarons, which are left out.", "The remaining notes are on the crystal's structure and ground state.", "In our tests on five chlorides and bromides, the gap in r²SCAN with a U was up to 1.5 eV too narrow. We have tested no fluoride, whose gap may be several eV too narrow.", "r²SCAN+U can choose the wrong magnetic order, or give one to a crystal that really has none."], "caution": "Some of these results are doubtful; see the notes after them.", "values": {"electron_mass_mₑ": 16, "electron_masses_by_direction_mₑ": {"along a": 12, "along b": 14, "along c": 26}, "electron_density_of_states_mass_mₑ": 5.5, "effective_density_of_conduction_states_at_300_K_per_cm3": 3.2e+20, "distance_to_the_next_conduction_band_of_its_spin_eV": 0.0, "hole_mass_mₑ": 4.5, "hole_masses_by_direction_mₑ": {"along a": 2.2, "along b": 6.3, "along c": 25}, "hole_density_of_states_mass_mₑ": 5.5, "effective_density_of_valence_states_at_300_K_per_cm3": 3.2e+20, "distance_to_the_next_valence_band_of_its_spin_eV": 0.07}, "structure": {"cell": {"a": 3.91, "b": 5.593, "c": 10.06}, "sites": [["Ag", "4i", 0, 0, 0.3527], ["Fe", "2a", 0, 0, 0], ["F", "2b", 0, 0.5, 0.5], ["F", "8l", 0, 0.2433, 0.1355]], "relaxed_in": "r²SCAN+U (U = 2.5 eV on Fe)", "starting_structure": "a calculated one from the Alexandria database"}, "ground_state": {"method": "r²SCAN+U", "program": "dft", "energy_above_hull_meV_per_atom": 0, "magnetic_order": "antiferromagnetic"}, "notes_on_the_results": {"notes": ["The gap of these bands, 1.92 eV, is well under HSE06's, 3.41, but HSE06 can overstate the gaps of such compounds, so either may be the nearer.", "The magnetic cell is twice as large as the crystal's primitive cell. That folds the bands, so the next band can be the same one, brought from another wavevector.", "The remaining notes are on the crystal's structure and ground state.", "The crystal's relaxation began in space group C2/c with 16 atoms in the primitive cell, and ended within 0.03 Å of the higher symmetry of space group Immm."], "on_the_method": {"known_error": "We have no test on magnets or on bands as narrow as its electrons' and holes', whose masses depend strongly on the functional and the U, and whose real carriers often hop as small polarons."}}, "run_times": {"this_property": ["r²SCAN+U single point with band energies, 5 runs (16 atoms, 180 k-points, spin-polarised): from 34 s (bands at 141 k-points) to 52 s (bands at 320 k-points) on 16 vCPUs (AMD EPYC), summing to 3.6 min.", "BoltzTraP2, band interpolation and Boltzmann transport (16 atoms, 20 bands, 530 irreducible k-points): 30 s on 4 vCPUs (Intel Xeon).", "Together these used 60 vCPU-minutes."]}}